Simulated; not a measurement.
{"formula": "BaMg2Ga6", "space_group": "Immm", "property": "orbital make-up of the electronic states", "method": {"name": "r²SCAN, with Löwdin's projections of the states", "program": "our DFT code", "known_error": "In our tests on 61 crystals, our DFT code and VASP agreed within 0.05 eV on a centre and 1 point on a share nine times in ten, but another choice of orbitals often changes a share by 10 to 60% of itself, and typically moves a centre by 0.1 eV, or by 0.3 for an early metal's d and 0.7 for a metal's p."}, "notes": ["Our DFT code projects the states on free atoms' orbitals, made orthogonal by Löwdin's method, and our own script averages over energy, so counts and shares are approximate.", "A shell's centre is the mean energy of the middle 80% of its filled states, over all its element's atoms, and its marks are the means around their 10% and 90% points. Its count includes its share of the bonds, so a formally empty shell has one too.", "Energies are from the Fermi level, and states are counted down to −17 eV. A shell may have gaps between its marks, so its centre is a mean and needn't be a level. Weight in a distant band can pull a mark far out, and the centre too.", "Densities of states are of both spins, and are converged to about 5%, except beside narrow peaks and in dips. Those at the Fermi level are averaged over about 0.1 eV, so beside a steep edge they take in its tail.", "The rest of the states lies in shells that aren't named, such as most elements' outer s, or in no orbital, as between the atoms. Most metals' empty p shells aren't projected on, so their neighbours' counts and shares take in part of that weight.", "The empty d shell of Ba is projected on for the shares, and not for the counts.", "The d shell of Ba is wide enough to take in part of the neighbours' states, so its weight at the Fermi level can be too high.", "These states are calculated without spin–orbit coupling, which would split Ba 5p."], "structure": {"cell": {"a": 4.333, "b": 7.648, "c": 11.961}, "sites": [["Ba", "2a", 0, 0, 0], ["Mg", "4j", 0.5, 0, 0.3764], ["Ga", "4h", 0, 0.1633, 0.5], ["Ga", "8l", 0, 0.2908, 0.3051]], "relaxed_in": "r²SCAN", "starting_structure": "a calculated one from the Alexandria database"}, "values": {"filled_shells": {"Ba 5p": {"electrons_per_atom": 5.9, "centre_eV": -13.82, "lower_mark_eV": -14.0, "upper_mark_eV": -12.9}, "Ga 4s": {"electrons_per_atom": 1.2, "centre_eV": -6.59, "lower_mark_eV": -9.3, "upper_mark_eV": -2.7}, "Ga 4p": {"electrons_per_atom": 2.6, "centre_eV": -2.93, "lower_mark_eV": -7.5, "upper_mark_eV": -0.6}}, "states_at_the_fermi_level_per_eV_per_atom": 0.28, "mean_states_per_eV_per_atom_in_ranges_from_the_fermi_level": {"−1.5 to 0 eV": 0.37, "−0.3 to 0 eV": 0.32, "0 to 0.3 eV": 0.28, "0 to 1.5 eV": 0.3}, "shares_at_the_fermi_level_percent": {"Ga 4p": 76, "Ba 5d": 10, "Ga 4s": 7, "the rest": 7}, "states_at_the_fermi_level_per_eV_per_atom_of_its_element": {"Ba 5d": 0.26, "Ga 4s": 0.03, "Ga 4p": 0.32}}, "ground_state": {"method": "r²SCAN", "program": "our DFT code", "energy_above_hull_meV_per_atom": 53, "magnetic_order": "none"}, "notes_on_the_results": {"notes": ["Within 1.5 eV of the Fermi level the density of states, per eV and atom and averaged over about 0.1 eV, is highest (0.49) at the lower end of that range. Within 1.5 eV of the Fermi level it is lowest (0.20) at +0.65 eV."]}, "run_times": {"this_property": ["Our DFT code, r²SCAN single point with density of states, 2 runs (9 atoms, 10×10×10 k-mesh, 17×17×17 k-mesh for the density of states): 48 to 50 s each on 16 vCPUs (AMD EPYC).", "Of these, the runs added for the analysis of the shells (methods run: r²SCAN) used 13 vCPU-minutes.", "Of these, the runs added for the analysis of the Fermi level (methods run: r²SCAN) used 13 vCPU-minutes.", "A calculation may also rest on runs that weren't added for it."]}}